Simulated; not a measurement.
{"formula": "Fe4Rh5Pd2", "space_group": "C2/m", "property": "magnetic ground state among collinear orders", "method": {"name": "r²SCAN", "program": "dft", "known_error": "On metals of V to Ni other than oxides and halides in our tests, it told rightly whether a magnet has a net moment or is an antiferromagnet in 82 of 96, made strong magnets' net moments 14% too large on average, and gave moments to 13 of 22 that have no magnetic order. Its competing phases and elements may have used any of our builds. Put on one zero, their energies agreed within 0.13 meV per atom in nine of ten, but about one magnetic run in fifty ended in another state."}, "notes": ["The moments are spins alone, and a site's is that within a sphere whose radius is about 0.4 of its atom's shortest bond.", "A label such as Fe1 counts that element's sites, in the structure's order.", "Moments that are too large can reverse the polarisation's sign, as they do in iron.", "r²SCAN puts the magnetic metals Cr, Fe and Co too low in energy beside many of their compounds, so one that has been made can seem unstable, most of all where that element is among its competing phases.", "In our tests r²SCAN made most magnetic metals' net moments too large, a few by over half. A weak moment can be several times too large, and even a large one may not be real."], "caution": "Some of these results are doubtful; see the notes after them.", "values": {"magnetic_order": "ferromagnetic", "kind_of_order_is_decided_in_this_method": true, "net_moment_μB_per_formula_unit": 18.99, "magnetisation_T": 1.46, "site_moments_μB": {"Fe1": 3.38, "Fe2": 3.37, "Rh1": 1.02, "Rh2": 1.08, "Rh3": 1.04, "Pd": 0.38}, "spin_polarisation_at_fermi_level_percent": -61, "list_of_orders": [{"order": "parallel spins", "energy_meV_per_magnetic_atom": 0}, {"order": "spins opposed in all of the Fe2–Fe2 pairs at 2.58 Å, none of the Fe1–Fe1 pairs at 2.91 Å, none of the Fe1–Fe2 pairs at 3.02 Å and none of the Fe2–Fe2 pairs at 3.07 Å", "energy_meV_per_magnetic_atom": 99}, {"order": "spins opposed in all of the Fe2–Fe2 pairs at 2.58 Å, none of the Fe1–Fe1 pairs at 2.91 Å, none of the Fe1–Fe2 pairs at 3.02 Å and all of the Fe2–Fe2 pairs at 3.07 Å", "energy_meV_per_magnetic_atom": 113}]}, "structure": {"cell": {"a": 14.025, "b": 4.157, "c": 5.22, "beta": 93.16}, "sites": [["Fe", "4i", 0.1816, 0, 0.9224], ["Fe", "4i", 0.4614, 0, 0.2699], ["Rh", "2a", 0, 0, 0], ["Rh", "4i", 0.2804, 0, 0.3415], ["Rh", "4i", 0.3615, 0, 0.839], ["Pd", "4i", 0.0949, 0, 0.4817]], "relaxed_in": "r²SCAN", "starting_structure": "a calculated one from the Alexandria database"}, "ground_state": {"method": "r²SCAN", "program": "dft", "energy_above_hull_meV_per_atom": 85}, "notes_on_the_results": {"notes": ["By their coarse meshes of k-points, the list's energies can be several meV off.", "The polarisation is averaged over about 0.1 eV, and is negative since it favours the minority spin.", "This is the lowest state found from 32 collinear starts. The list's distances and energies, per Fe, are from rougher runs with fewer k-points, on the structure relaxed from parallel spins. With the two compared states relaxed and with the full k-points, the best other state lies 64 meV per Fe higher. The list leaves out further states, from +116 up.", "The best other state, which lay at +99 meV per Fe in the rougher runs, has relaxed into a structure that differs from the ground state's by a strain of up to 5.7% and shifts of up to 0.06 Å. A start with parallel spins that is relaxed from there reaches no clearly lower form.", "The ground state leaves out spin–orbit coupling, which is strong on Rh, and can change or remove the moments, and with them the order and any gap."]}}